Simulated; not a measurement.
{"formula": "Pd4Pt3Cu2", "space_group": "C2/m", "property": "electric field gradients and quadrupole couplings", "method": {"name": "r²SCAN", "program": "our DFT code", "known_error": "These runs use's own PAW data, which differ from the ground state's."}, "notes": ["The gradients are for atoms at rest. Vzz is the tensor's principal value of largest size. A coupling is the size of eQVzz/h, for the isotope's tabulated quadrupole moment Q (Stone, IAEA, INDC(NDS)-0833, 2021). A site's number counts its element's sites in the structure's order.", "Spin–orbit coupling is left out, which can move the gradients at and beside Pt. In our tests it moved some heavy elements' by next to nothing, and Bi's in Bi₂Se₃ by over half."], "caution": "Some of these results are doubtful; see the notes after them.", "structure": {"cell": {"a": 13.57, "b": 2.716, "c": 9.34, "beta": 131.06}, "sites": [["Pd", "4i", 0.0487, 0, 0.7612], ["Pd", "4i", 0.333, 0, 0.6693], ["Pt", "2a", 0, 0, 0], ["Pt", "4i", 0.372, 0, 0.408], ["Cu", "4i", 0.2932, 0, 0.9189]], "relaxed_in": "r²SCAN", "starting_structure": "a calculated one from the Alexandria database"}, "values": {"sites": {"Pd1": {"Vzz_1e21_V_per_m2": -1.27, "asymmetry": 0.92, "isotope": "105Pd", "quadrupole_coupling_size_MHz": 20.3, "highest_NQR_line_MHz": 5.44}, "Pd2": {"Vzz_1e21_V_per_m2": -1.83, "asymmetry": 0.81, "isotope": "105Pd", "quadrupole_coupling_size_MHz": 29.2, "highest_NQR_line_MHz": 7.97}, "Pt1": {"Vzz_1e21_V_per_m2": -4.92, "asymmetry": 0.15, "Vzz_axis": "at 48° to its shortest bond (to Pd)"}, "Pt2": {"Vzz_1e21_V_per_m2": -8.39, "asymmetry": 0.11, "Vzz_axis": "at 82° to its shortest bond (to Pt)"}, "Cu": {"Vzz_1e21_V_per_m2": -1.24, "asymmetry": 0.56, "isotope": "63Cu", "quadrupole_coupling_size_MHz": 6.58, "highest_NQR_line_MHz": 3.46}}}, "ground_state": {"method": "r²SCAN", "program": "our DFT code", "energy_above_hull_meV_per_atom": 58, "magnetic_order": "none"}, "notes_on_the_results": {"notes": ["At Pt1, a coarser mesh of k-points changes the gradient by 7%.", "By Löwdin's projections in our DFT code, Pt1's d orbitals hold 9.04 electrons, and dxy + dx²−y² − (dxz + dyz)/2 − dz² is −0.21, with z along the axis of Vzz; Pt2's d orbitals hold 9.03 electrons, and dxy + dx²−y² − (dxz + dyz)/2 − dz² is −0.21, with z along the axis of Vzz. These counts move charge from anions to cations, so they compare only between sites with like neighbours, and to about 0.03 electron. A positive imbalance makes Vzz more positive, but uneven p orbitals, which aren't counted, often outweigh it.", "The gradient at Pd1, Pd2, Pt1 and Pt2 is what is left of large parts that cancel. In our repeats of gradients over 0.3 × 10²¹ V/m² that passed our other checks, our DFT code's and VASP's sizes differed by over a quarter at 3 of 36 sites of Pd.", "At Pd1, Pd2 and Cu, a coarser mesh of k-points may change the gradient by up to a quarter, or by 0.04 × 10²¹ V/m² where it is small.", "We haven't compared a gradient at Pt1 and Pt2 with measurement, so the known error doesn't cover it.", "Where the asymmetry is near 1, Vzz's sign and axis say little.", "The remaining notes are on the crystal's structure and ground state.", "Another structure of this formula, one from Alexandria in space group C2/m too but with its atoms arranged differently, lies 44 meV per atom below the crystal."]}, "run_times": {"this_property": ["Our DFT code, r²SCAN single point with electric field gradients (9 atoms, 3,267 k-points): 93 s on 16 vCPUs (Intel Xeon).", "Our DFT code, r²SCAN single point with electric field gradients on a coarser k-mesh as a check (9 atoms, 1,536 k-points): 96 s on 4 vCPUs (Intel Xeon).", "Our DFT code, r²SCAN single point (9 atoms, 756 k-points): 42 s on 16 vCPUs (Intel Xeon).", "Together these used 42 vCPU-minutes."]}}